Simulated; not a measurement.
{"formula": "K2As", "space_group": "R-3m", "property": "effective masses", "method": {"name": "r²SCAN+rVV10 without spin–orbit coupling or phonons, as the bare bands' conductivity masses, averaged over each edge's carriers at 300 K", "program": "The DFT code and BoltzTraP2 26.3.1"}, "notes": ["A carrier's mass is the harmonic mean over directions.", "The distance to the next band is the least at one k-point, among the states within 0.1 eV of the edge.", "Spin–orbit coupling splits a degenerate valence top, and can make the holes' density-of-states mass lighter.", "Coordinates of k are in the reciprocal axes of the conventional cell."], "caution": "Some of these results are doubtful; see the notes after them.", "structure": {"cell": {"a": 5.578, "c": 21.969}, "sites": [["K", "6c", 0, 0, 0.1416], ["K", "6c", 0, 0, 0.2963], ["As", "6c", 0, 0, 0.4415]], "relaxed_in": "r²SCAN+rVV10", "starting_structure": "a calculated one from the Alexandria database"}, "values": {"electron_mass_mₑ": 0.27, "electron_masses_by_direction_mₑ": {"in the ab plane": 0.22, "along c": 0.44}, "electron_density_of_states_mass_mₑ": 0.25, "effective_density_of_conduction_states_at_300_K_per_cm3": 3.2e+18, "conduction_bottom_at": "zone-boundary point k = (0, 0, 1.5)", "distance_to_the_next_conduction_band_eV": 1.72, "hole_mass_mₑ": 3.1, "hole_masses_by_direction_mₑ": {"in the ab plane": 3.4, "along c": 2.6}, "hole_density_of_states_mass_mₑ": 4.8, "effective_density_of_valence_states_at_300_K_per_cm3": 2.6e+20, "valence_top_at": "Γ", "distance_to_the_next_valence_band_eV": 0.0}, "ground_state": {"method": "r²SCAN+rVV10", "program": "dft", "energy_above_hull_meV_per_atom": 21, "magnetic_order": "none"}, "notes_on_the_results": {"notes": ["Two bands meet at the valence top, to within 5 meV.", "The gap of these bands, 0.22 eV, is well under HSE06's with spin–orbit coupling, 0.46, so a light band's mass is probably too light.", "The remaining notes are on the crystal's structure and ground state.", "In r²SCAN+rVV10, a gap as narrow as this crystal's is often half the real one, or less."], "on_the_method": {"known_error": "We have no test on bands as narrow as its holes', whose masses depend strongly on the functional, and whose real carriers often hop as small polarons."}}, "run_times": {"this_property": ["r²SCAN+rVV10 single point with band energies, 2 runs (6 atoms, 196 k-points): 10 s (bands at 44 k-points) and 11 s (bands at 40 k-points) on 4 vCPUs (Intel Xeon).", "r²SCAN+rVV10 single point with band energies, 4 runs (6 atoms, 196 k-points): from 4 s (bands at 105 k-points) to 14 s (bands at 320 k-points) on 16 vCPUs (Intel Xeon), summing to 32 s.", "BoltzTraP2, band interpolation and Boltzmann transport (6 atoms, 3 bands, 385 irreducible k-points): 11 s on 4 vCPUs (AMD EPYC).", "Together these used 11 vCPU-minutes."]}}